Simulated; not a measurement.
{"formula": "Cs3As", "space_group": "P6_3cm", "property": "an insulator's quasiparticle gap, as photoemission measures it", "method": {"name": "G₀W₀, starting from the crystal as relaxed in r²SCAN+rVV10", "program": "dft", "settings": {"start": "PBE"}, "as_run": ["G₀W₀ from PBE, by the DFT code, on the structure that r²SCAN+rVV10 relaxed in the DFT code, with the screening's full dependence on frequency and without spin–orbit coupling or phonons."], "by_quantity": ["band gap, least direct gap: G₀W₀ from PBE"], "in_general": "One step of many-body perturbation theory corrects a starting functional's band edges for screened exchange and correlation. Excitons, phonons and spin–orbit coupling, which usually lower absorption edges, are left out. Started from r²SCAN it averaged 0.1 eV above 24 simple solids' measured gaps, and started from HSE06 0.3, scattering by 0.2. From r²SCAN, shallow filled d levels left gaps too narrow, by 1.4 eV in CuCl and 0.5 in ZnO, probably partly because our basis is incomplete. The DFT code calculates the quasiparticle levels. Our own scripts extrapolate them in plane waves and k-points, interpolate the corrections onto the crystal's denser bands, and for heavy atoms may estimate spin–orbit coupling from its effect in r²SCAN.", "caveats": ["One step of GW depends on its start. From PBE it usually leaves gaps too narrow, most with shallow filled d levels, or where it more than doubles PBE's gap."]}, "notes": ["G₀W₀ from PBE, by the DFT code, on the structure that r²SCAN+rVV10 relaxed in the DFT code, with the screening's full dependence on frequency and without spin–orbit coupling or phonons."], "caution": "Some of these results are doubtful; see the notes after them.", "structure": {"cell": {"a": 10.652, "c": 11.097}, "sites": [["Cs", "2a", 0, 0, 0], ["Cs", "4b", "1/3", "2/3", 0.1554], ["Cs", "6c", 0.29, 0, 0.2556], ["Cs", "6c", 0.3705, 0, 0.926], ["As", "6c", 0.3271, 0, 0.5894]], "relaxed_in": "r²SCAN+rVV10", "starting_structure": "a measured one from the Crystallography Open Database"}, "values": {"band_gap_by_G₀W₀_from_PBE_in_eV": 0.74, "least_direct_gap_by_G₀W₀_from_PBE_in_eV": 0.79, "excess_of_the_least_direct_gap_over_the_band_gap_by_G₀W₀_from_PBE_in_eV": 0.05}, "notes_on_the_results": {"notes": ["Band gap by G₀W₀: 0.74 eV, indirect, from M to Γ. The least direct gap is 0.79 eV, at Γ. Other k-points, in another valley or along a flat band, lie so near an edge in energy that whether the gap is direct is too close to tell. Taken at face value, the valence band is 0.02 eV lower at A than at M.", "In PBE, G₀W₀'s two edge states lie 0.18 eV apart. With bare exact exchange in place of PBE's exchange and correlation they would lie 4.8 eV apart, so screening takes back 4.1 eV. The quasiparticles' weights Z are 0.66 at the top and 0.73 at the bottom.", "Convergence: 27 k-points, with the screening and the empty bands cut off at 100 eV, give an unconverged 0.59 eV. Extrapolating the mesh, from 8 and 27 points, changes that by +0.04 eV. Extrapolating the basis, by runs with harder PAW files and cutoffs of up to 260 eV on a coarser mesh, and by a remainder that is fitted to higher cutoffs in small cells, changes it by +0.11 eV. The numerical error is about ±0.06 eV, mostly from the basis.", "So narrow a gap in PBE screens too strongly, and one step of GW from it is unreliable. Spin–orbit coupling changes r²SCAN's gap by under 0.02 eV."], "on_the_method": {"caveats": ["So narrow a gap in PBE screens too strongly, and one step of GW from it is unreliable.", "The numerical error is about ±0.06 eV, mostly from the basis."], "uncertainty_of_the_calculation": {"band gap": "0.06 eV"}}}, "run_times": {"this_calculation": ["G₀W₀@PBE quasiparticle energies with their ground state, 3 runs (24 atoms): from 1.9 min (1 k-point, 2,602 bands, 100 eV screening cutoff) to 5.8 min (4 k-points, 2,602 bands, 100 eV screening cutoff) on 16 vCPUs (AMD EPYC), summing to 13 min.", "G₀W₀@PBE quasiparticle energies with their ground state, 4 runs (24 atoms): from 7.8 min (1 k-point, 5,374 bands, 165 eV screening cutoff) to 1.8 h (1 k-point, 10,507 bands, 260 eV screening cutoff) on 60 vCPUs (AMD EPYC), summing to 3.9 h.", "r²SCAN+rVV10 single point with band energies (24 atoms, 3×3×3 k-mesh, bands at 5 k-points): 28 s on 16 vCPUs (Intel Xeon).", "r²SCAN single point (24 atoms, 18 k-points): 66 s on 4 vCPUs (Intel Xeon).", "r²SCAN single point (24 atoms, 4×4×4 k-mesh): 15 s on 16 vCPUs (AMD EPYC).", "r²SCAN single point with band energies, 2 runs (24 atoms, 3×3×3 k-mesh): 20 s (bands at 19 k-points) and 31 s (bands at 40 k-points) on 16 vCPUs (AMD EPYC).", "r²SCAN single point with band energies (24 atoms, 3×3×3 k-mesh, bands at 2 k-points): 63 s on 4 vCPUs (Intel Xeon).", "r²SCAN+SOC single point with band energies (24 atoms, 3×3×3 k-mesh, with a search for the band edges over many further k-points): 55 s on 16 vCPUs (AMD EPYC).", "Together these used 237 vCPU-hours."]}}